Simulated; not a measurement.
{"formula": "Si3N4", "space_group": "P6_3/m", "property": "point defect", "of": {"defect": "Al on Si's site"}, "method": {"name": "HSE06 supercell at one k-point, with the atoms relaxed from where r²SCAN left them after a search in PBEsol, and corrected for its size, with r²SCAN's changes of energy in a larger supercell of 168 atoms", "program": "VASP 6.6.1, with our DFT code for the band gap and the permittivities, and pydefect 0.10.1 for the correction", "known_error": "Only two deep acceptors' levels were checked, which were 0.06 and 0.13 eV deeper than measured; those tests had no larger supercell and no relaxation in the hybrid."}, "notes": ["Charges from +1 to −1 were calculated, in a supercell of 84 atoms whose images lie 9.6 Å apart. There, at one mean-value k-point, away from Γ, VASP relaxed eleven defect structures with PBEsol, and then, with r²SCAN, the best at each charge that the defect held. A relaxation stops, often at its first step in the second functional, once it is predicted to gain under 4 meV more in the first or 8 meV in the second, and that gain is counted. One that runs out of steps may have up to 50 meV left. The size correction (after Kumagai and Oba) uses a static permittivity of 7.7.", "Only the nearest neighbours are listed, so longer bonds may be left out.", "The remaining notes are on the crystal's structure and ground state.", "The gap in r²SCAN is typically 20 to 30% too narrow, by our tests."], "caution": "Some of these results are doubtful; see the notes after them.", "structure": {"cell": {"a": 7.606, "c": 2.906}, "sites": [["Si", "6h", 0.1755, 0.4061, 0.25], ["N", "2c", "1/3", "2/3", 0.25], ["N", "6h", 0.3303, 0.2991, 0.25]], "relaxed_in": "r²SCAN", "starting_structure": "a measured one from the Crystallography Open Database"}, "values": {"host_band_gap_eV": 5.77, "stable_charges": [0, -1], "further_charges_may_be_stable": true, "transition_levels": [{"charges": "0/-1", "above_valence_band_eV": 0.65, "below_conduction_band_eV": 5.12}], "capture_of_a_carrier": {"charge_before": 0, "captures": "electron", "zero_phonon_line_eV": 5.12, "relaxation_energy_eV": 0.84, "mean_phonon_energy_meV": 89, "huang_rhys_factor": 9.5, "classical_barrier_to_nonradiative_capture_eV": 5.46, "emission_peak_if_radiative_eV": 4.28, "emission_width_at_300_K_eV": 0.66}}, "ground_state": {"method": "r²SCAN", "program": "our DFT code", "energy_above_hull_meV_per_atom": 0, "magnetic_order": "none"}, "notes_on_the_results": {"notes": ["VASP then relaxed the perfect cell and three of the defect's structures in HSE06, on the same lattice. The perfect cell's atoms hardly moved. The valence-band top is the perfect cell's highest level, moved by r²SCAN's step from its k-point to the true top, and the gap of 5.8 eV is HSE06's by our DFT code.", "With r²SCAN, VASP also relaxed the states that are stable or nearly so in a larger supercell, of 168 atoms whose images lie 13.2 Å apart, and corrected them likewise. That changed their energies by −0.02 eV at 0 and 0.00 eV at −1. HSE06 wasn't run in that cell, and its energies at those charges are given the same changes.", "As the Fermi level rises through the gap, the defect's charge goes from 0 to −1. (0/−1) lies 0.65 eV above the valence-band top and 5.12 eV below the conduction-band bottom. No positive state was found to be stable in the gap.", "Counting from the valence-band top, the study from r²SCAN's energies, in the same gap, has (0/−1) at 0.86 eV.", "At a charge of −1, it has 4 N at 1.83 Å, where Si had 4 N at 1.73 Å. At a charge of 0, with one unpaired electron and 61% of the atoms' spin on one N, it has 4 N at 1.81 to 1.90 Å, where Si had 4 N at 1.73 Å.", "At a charge of +1 the run of a structure that isn't among the stable ones in r²SCAN didn't finish soundly, and is left out.", "The defect's own relaxation in HSE06 gained 0.02 eV at 0 and 0.00 eV at −1.", "At a charge of 0 the defect can capture an electron from the conduction-band bottom, which frees 5.12 eV. The atoms then move, by 1.1 amu^½ Å in mass-weighted distance, and give 0.84 eV to phonons, so the emission peaks at 4.28 eV. Of that relaxation, 0.23 eV is the correction for the cell's size, mostly for the ions' polarisation beyond it. The motion and its forces are only those within the cell. By the forces that set off that motion, the phonons' mean energy is 89 meV, and so the Huang–Rhys factor is 9.5. That makes the band 0.64 eV wide at half its height in the cold, and 0.66 eV at 300 K. The two states' parabolas cross 5.5 eV up, which is the classical barrier to capture without light. Any error in HSE06's gap passes into these energies. Stiff modes rule the phonons' mean energy, so the Huang–Rhys factor is a lower bound. In our one test, HSE06 put the emission of C in GaN 0.6 eV too low.", "HSE06 often makes so wide a gap too narrow, by a few tenths of an eV or, in the widest, by over 2 eV, so levels may lie further from one edge or both than is given, and one just inside the true gap may be missed."]}, "run_times": {"this_property": ["Our DFT code, r²SCAN single point (14 atoms, 72 k-points): 5 s on 4 vCPUs (AMD EPYC).", "Our DFT code, HSE06 single point with band energies (14 atoms, 63 k-points, bands at 6 k-points): 34 s on 16 vCPUs (AMD EPYC).", "Our DFT code, r²SCAN single point with band energies (14 atoms, 160 k-points, bands at 4 k-points): 6 s on 4 vCPUs (AMD EPYC).", "Our DFT code, r²SCAN DFPT Γ-point phonons, permittivity and Born charges with their ground state (14 atoms, 72 k-points, 72-point k-mesh for the density and further k-points of its own for the field's response): 18 s on 16 vCPUs (AMD EPYC).", "pydefect, finite-size charge corrections, 15 runs: 2 to 3 s each on 4 vCPUs, summing to 32 s.", "Its runs, timed or not, include those on the perfect crystal, and the semilocal search for the defect's structures."]}}